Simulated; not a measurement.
{"formula": "RbSrUO4", "space_group": "I4mm", "property": "band gap", "method": {"name": "HSE06, without phonons or spin–orbit coupling", "program": "dft", "known_error": "We have no test on such magnets, and in our tests on four magnetic dioxides of actinides HSE06 missed the measured gap by 0.3 eV on average."}, "notes": ["Whether the gap is direct is judged in the zone of the magnetic cell, which is twice as large as the crystal's primitive cell and folds its bands.", "Spin–orbit coupling, which is left out, splits a partly filled f shell, and may change this gap markedly.", "The remaining notes are on the crystal's structure and ground state.", "The ground state's moments on uranium are the spins alone, without the orbital moments that spin–orbit coupling brings. The real moments on uranium, and their order, may be quite different, or they may vanish.", "r²SCAN+U can choose the wrong magnetic order, or give one to a crystal that really has none."], "structure": {"cell": {"a": 4.385, "c": 13.029}, "sites": [["Rb", "2a", 0, 0, 0], ["Sr", "2a", 0, 0, 0.2944], ["U", "2a", 0, 0, 0.6454], ["O", "2a", 0, 0, 0.4863], ["O", "2a", 0, 0, 0.8012], ["O", "4b", 0, 0.5, 0.1631]], "relaxed_in": "r²SCAN+U (U = 1 eV on uranium)", "starting_structure": "a guess, made by putting other elements into a known structure and scaling its cell"}, "values": {"band_gap_eV": 3.69, "gap_type": "indirect", "least_direct_gap_eV": 3.72, "band_gap_with_spin_orbit_eV": null, "sizes_of_the_largest_moments_within_atomic_spheres_μB": {"U": 0.84}}, "ground_state": {"method": "r²SCAN+U", "program": "dft", "energy_above_hull_meV_per_atom": 60, "band_gap_eV": 2.37, "band_gap_with_spin_orbit_eV": 1.96, "magnetic_order": "antiferromagnetic"}, "notes_on_the_results": {"notes": ["HSE06 with spin–orbit coupling isn't set up here for magnets. The change that the coupling makes in r²SCAN+U would leave a gap of 3.28 eV, but what it does to this partly filled shell there needn't hold in HSE06."]}, "run_times": {"this_property": ["HSE06 single point with band energies, 2 runs (14 atoms, 36 k-points, bands at 3 k-points, spin-polarised): 2.2 to 4.4 min each on 16 vCPUs (Intel Xeon).", "PBEsol+U single point, 2 runs (14 atoms, 3×3×3 k-mesh, spin-polarised): 13 to 15 s each on 4 vCPUs (Intel Xeon).", "PBEsol+U search for the lowest filling of the orbitals (14 atoms, 3×3×3 k-mesh, spin-polarised, light settings): 18 s on 4 vCPUs (Intel Xeon).", "Together these used 1.8 vCPU-hours."]}}